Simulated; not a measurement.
{"step": "CH2NHC* → CHNHC* + H*", "face": "Ni(111)", "about": "Part of a network of reactions for the thermal atomic layer deposition of Ni on itself. The slab was cut from the crystal at rev-vdW-DF2's lattice (a = 3.497 Å), and is 6.1 Å thick, with its lowest 50% of atoms held. It's a magnet in rev-vdW-DF2, with up to 0.7 μB on an atom, and the learned potentials that proposed its structures take no spin. In rev-vdW-DF2's tests of this slab with Cl, CO and an adatom, a finer k-mesh than the energies' moved an energy of adsorption by up to 0.01 eV (0.8%), a wider cell (where the site was the same) by 0.007 eV (0.4%), and more held layers by 0.01 eV (0.6%), where the percentages are of those energies' mean size. r²SCAN+rVV10 makes the clean slab a stronger magnet than rev-vdW-DF2 does (0.81 μB an atom against 0.65), and can stand apart on it: counted from CH₄ and H₂, it puts a C atom 0.48 eV higher, against at most 0.13 on the pure metals without spin.", "method": "Plane-wave PAW DFT in our DFT code. rev-vdW-DF2 made the structures and vibrations, from starts that learned potentials proposed, and r²SCAN+rVV10, optB88-vdW and RPBE are single points on those structures. optB88-vdW is close kin to rev-vdW-DF2, so their agreement shows little, and RPBE has no dispersion, so it binds large fragments too weakly. A star marks what is adsorbed. Each fragment is alone in its cell on a clean face, where a film that grows is crowded and rough. Energies are electronic, with no zero-point energy unless they say so. The slab is Ni64, with its lowest 32 atoms held, in a cell of 0.85 nm² by 22.5 Å, with a dipole correction. Its k-mesh is 2×2 shifted for structures and 3×3 shifted for energies, which are extrapolated from a Gaussian smearing of 0.2 eV. Each energy had a search for lower electronic states. rev-vdW-DF2's also tested for a magnet, and the other methods have spin only where it found one. Wavenumbers are with the slab held still, so by the reduced mass the stretch of a bond to one of its atoms is too low, by up to about half where that atom is much the lighter. Reactants and products are each at their lowest found, and apart, from runs that aren't among those timed here. Atoms count as bonded within 1.22 times the sum of their covalent radii plus 0.1 Å, and hollows of different stacking aren't told apart.", "search": "The learned potential PET-MAD began 18 scans and 40 guesses with the bonds half made, and refined the lowest, which it also tried at 24 other places. Another learned potential climbed from 32 copies of the lowest tops. DFT tried 3 of the lowest paths, and a lower one may exist. Moves between sites and conformers are taken to be faster than the step. One calculator jumped between all these structures, which is the likely cause of any warning on its trajectory's energy.", "known_errors": ["Against 15 barriers of small molecules on Ru, Rh, Ir and NiAl, derived from measurements (three are those of functionals that match molecular beams, one of them RPBE), the mean absolute error was 0.41 eV (46% of the mean size) in rev-vdW-DF2, 0.50 (55%) in r²SCAN+rVV10, 0.35 (39%) in optB88-vdW and 0.16 (18%) in RPBE. On average rev-vdW-DF2 put the 7 from the gas 0.56 eV (77%) too low, the 5 splittings on the surface 0.29 eV (31%) too low and the 3 recombinations 0.28 eV (22%) too high. In rev-vdW-DF2, 29 differences between them of over 0.2 eV (0.87 on average) were 58% off, and 86% had the right sign. So rev-vdW-DF2 missed our pass mark (0.2 eV and 25%, with differences under 50% off and 85% right in sign). RPBE met it. Trends between faces are barely tested. No measured case had a halogen, a precursor or a large ligand, or was on Mo or a silicide.", "A random 162 steps were searched again on PET-MAD alone, about three times as hard and from another seed. In rev-vdW-DF2 its top was over 0.1 eV lower (about 14% of a typical barrier) in 24, and that much higher in 11. Only 10 of the lower ones were converged saddles that lead to the products, and those were at most 0.5 eV lower.", "As a test of the program alone, VASP made r²SCAN+rVV10 single points on the same structures for 1099 steps of smaller fragments without spin. Its barriers differed from our DFT code's by a mean 0.004 eV (0.6% of their mean size), and by at most 0.03."], "outcome": "The top is a saddle that was converged on DFT's forces, with a negative curvature along its mode. DFT relaxations from its two sides gave the structures before and after it. Those could stop at 0.05 eV/Å, so either may be a shelf and no true minimum.", "top_above_the_reactants_eV": {"rev-vdW-DF2": 0.72, "r²SCAN+rVV10": 0.75, "optB88-vdW": 0.83, "RPBE": 0.86, "range": "0.14 eV, 18% of their mean size (0.11 eV without RPBE)"}, "reaction_energy_eV": {"rev-vdW-DF2": 0.11, "r²SCAN+rVV10": 0.16, "optB88-vdW": 0.2, "RPBE": 0.25, "range": "0.14 eV, 78% of their mean size (0.09 eV without RPBE)", "signs": "agree"}, "rates": {"about": "By transition-state theory, at kT/h over the highest in free energy of the top and the two sides, with no tunnelling, diffusion or count of equivalent paths. Where two fragments meet, a constant is per site, and is to be multiplied by both coverages. The adsorbate's atoms vibrate harmonically on a rigid slab, with imaginary modes and those under 50 cm⁻¹ raised to that, which understates the entropy of what is loosely bound.", "°C": [200, 300, 400], "forward": {"rev-vdW-DF2_zero_point_change_to_the_top_eV": -0.18, "rev-vdW-DF2_prefactor_over_the_top_at_300_°C_per_s": "9.7e+12", "log10_rate_constant_per_s": {"rev-vdW-DF2": [7.1, 8.2, 9.0], "r²SCAN+rVV10": [6.8, 7.9, 8.7], "optB88-vdW": [5.9, 7.2, 8.2], "RPBE": [5.6, 6.9, 7.9], "range": [1.5, 1.3, 1.1], "range_without_RPBE": [1.2, 1.0, 0.8]}}, "backward": {"rev-vdW-DF2_zero_point_change_to_the_top_eV": -0.02, "rev-vdW-DF2_prefactor_over_the_top_at_300_°C_per_s": "1.1e+13", "log10_rate_constant_per_s": {"rev-vdW-DF2": [6.7, 7.9, 8.7], "r²SCAN+rVV10": [6.9, 8.0, 8.8], "optB88-vdW": [6.5, 7.7, 8.5], "RPBE": [6.6, 7.8, 8.6], "range": [0.4, 0.3, 0.3], "range_without_RPBE": [0.4, 0.3, 0.3]}}}, "in_rev-vdW-DF2": {"apart": {"CH2NHC*": "C to 3 Ni; N to 1 Ni; C to 1 Ni", "CHNHC*": "C to 3 Ni (×2); N to 1 Ni", "H*": "H to 3 Ni"}, "along_the_path": {"before": {"eV_against_the_top_on_the_structures_mesh": -0.72, "parting_C4–H5_Å": 1.1, "bonded": "C to 3 Ni; N to 1 Ni; C to 1 Ni"}, "top": {"eV_against_the_top_on_the_structures_mesh": 0.0, "parting_C4–H5_Å": 1.69, "bonded": "C to 3 Ni (×2); N to 1 Ni; H to 1 Ni"}, "after": {"eV_against_the_top_on_the_structures_mesh": -0.59, "parting_C4–H5_Å": 2.8, "bonded": "C to 3 Ni (×2); N to 1 Ni; H to 3 Ni"}}, "at_the_top": {"bonds_to_the_slab_Å": {"C1–Ni(s)": [1.81, 1.84, 1.92], "N2–Ni(s)": [2.13], "C4–Ni(s)": [1.89, 2.1, 2.29], "H5–Ni(s)": [1.5]}, "own_bonds_Å": {"C1–N2": 1.39, "N2–H3": 1.03, "N2–C4": 1.44, "C4–H6": 1.1}, "bader_charge_e": -0.6, "bader_charges_e": {"C1": -0.02, "N2": -1.08, "H3": 0.41, "C4": 0.07, "H5": -0.04, "H6": 0.07}, "work_function_eV": {"clean": 5.33, "with_it": 4.4}, "d_band_centre_of_the_bonded_atoms_when_clean_eV": -1.46, "moment_of_the_cell_μB": {"clean": 41.45, "with_it": 39.08}, "largest_move_of_a_slab_atom_Å": 0.18, "wavenumbers_cm-1": "837i 158 218 247 384 449 470 501 588 640 770 963 1073 1199 1351 1839 2964 3356", "structure_Å": "C1 0.00 0.00 1.17; N2 -0.77 0.82 1.99; H3 -1.28 0.43 2.79; C4 -1.04 2.16 1.57; H5 0.48 2.89 1.52; H6 -1.49 2.74 2.39; Ni(s) -1.38 0.56 -0.04; Ni(s) -0.03 -1.55 0.18; Ni(s) 1.27 0.59 0.02; Ni(s) -2.48 2.72 0.13; Ni(s) -0.01 2.78 0.10"}}, "run_times": ["a search for a fragment's poses with the learned potential PET-MAD (70 atoms): 659 s on 16 vCPUs (Intel Xeon).", "a search for a step's saddles with the learned potential PET-MAD (70 atoms): 1,206 s on 16 vCPUs (Intel Xeon).", "rev-vdW-DF2 search for a saddle and its ends in our DFT code, with the learned potential PET-MAD choosing the steps (70 atoms): 1,530 s on 16 vCPUs (AMD EPYC).", "rev-vdW-DF2 relaxation of a slab in our DFT code (64 atoms): 78 s on 16 vCPUs (AMD EPYC).", "rev-vdW-DF2 single point on a slab in our DFT code, with a search for lower electronic states, 3 runs (64 to 70 atoms): 145 to 319 s each on 16 vCPUs (AMD EPYC, Intel Xeon).", "r²SCAN+rVV10 single point on a slab in our DFT code, with a search for lower electronic states, 2 runs (64 to 70 atoms): 435 to 550 s each on 16 vCPUs (AMD EPYC, Intel Xeon).", "optB88-vdW single point on a slab in our DFT code, with a search for lower electronic states, 2 runs (64 to 70 atoms): 158 to 165 s each on 16 vCPUs (AMD EPYC).", "RPBE single point on a slab in our DFT code, with a search for lower electronic states, 2 runs (64 to 70 atoms): 234 to 316 s each on 16 vCPUs (Intel Xeon).", "searches for saddles and their ends with a learned potential, and not DFT (70 atoms): 11 s on one shared H100.", "rev-vdW-DF2 force constants of an adsorbate by finite differences in our DFT code (70 atoms): 1,745 s on 16 vCPUs (Intel Xeon)."]}